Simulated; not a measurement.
{"formula": "MgAuZn3", "space_group": "P2_1/m", "property": "optical response and colour of a metal", "method": {"name": "r²SCAN", "program": "dft", "known_error": "In our tests on 21 metals, its reflectance near 633 nm missed the measured one by 4 percentage points in the median, but by 19 to 28 in copper, TiN and AuAl₂, and in an earlier test by 38 in VN."}, "notes": ["The spectrum is that of independent particles, without local fields or spin–orbit coupling. The free electrons' damping isn't calculated, but taken as 0.1 eV. The transitions between bands are smeared by 0.1 eV, and their lifetimes, which would smooth peaks and dips, are left out.", "A reflectance is a flat surface's at normal incidence, and the colour is that of its mirror reflection in daylight. They and ε are means over polarisations. The film is free-standing and has that mean ε, and the sunlight is AM1.5G. The sphere is far smaller than the wavelength, and a value for a range is a mean over photon energy.", "r²SCAN puts the filled d bands of Au too high, so any transitions from them begin too low, in a true metal by some tenths of an eV.", "The lowest plasmon is taken as the first energy at which ε₁ rises through zero with an ε₂ under 2, or under 5 if that zero is sharp. The strongest peak of energy loss can lie far higher. Over 8 eV ε₁ often grazes zero, so the plasmon can be many eV wide, and another zero could have counted. Its energy hasn't been tested against measurement."], "structure": {"cell": {"a": 4.936, "b": 5.177, "c": 6.919, "beta": 110.32}, "sites": [["Mg", "2e", 0.0741, 0.25, 0.3522], ["Au", "2e", 0.6801, 0.25, 0.537], ["Zn", "2e", 0.068, 0.25, 0.9032], ["Zn", "4f", 0.4816, 0.502, 0.1804]], "relaxed_in": "r²SCAN", "starting_structure": "a calculated one from the Alexandria database"}, "values": {"unscreened_plasma_energy_of_free_electrons_eV": 6.04, "least_unscreened_plasma_energy_over_polarisations_eV": 5.62, "polarisation_of_plasmon_and_onset": "in the direction in which the crystal conducts best", "lowest_plasmon_eV": 10.99, "interband_onset_eV": null, "reflectance_percent": {"450 nm": 73, "550 nm": 78, "633 nm": 77, "650 nm": 77}, "permittivity_at_633_nm": {"ε1": -24, "ε2": 26}, "interband_ε2": {"0.5 eV": 125, "0.75 eV": 93, "1 eV": 58, "1.25 eV": 39, "1.5 eV": 30, "2 eV": 24, "3 eV": 9.4, "5 eV": 3.0}, "plasmonic_quality_−ε1/ε2_at_633_nm": 0.93, "colour_CIELAB": {"L*": 91, "a*": -1, "b*": 3, "C*": 4}, "sunlight_absorbed_by_an_opaque_piece_percent": 22, "daylight_through_a_10_nm_film_percent": 17, "width_of_hyperbolic_range_eV": 0.0, "absorption_of_a_small_sphere_in_water_um2_per_um3": {"400 to 700 nm": 11, "700 to 1350 nm": 2.5}, "mean_interband_ε2_from_800_to_2500_nm": 65}, "ground_state": {"method": "r²SCAN", "program": "dft", "energy_above_hull_meV_per_atom": 45, "magnetic_order": "none"}, "notes_on_the_results": {"notes": ["The free electrons' plasma energy is 6.04 eV (6.3 nearly perpendicular to the ab plane, 6.1 along b and 5.6 at 5° from a). The plasmon is given for light polarised in the direction in which the crystal conducts best. With the transitions between bands, the lowest plasmon lies at 10.99 eV, where that polarisation's ε₁ rises through zero and ε₂, with the free electrons' part, is 1.2.", "For light polarised in the direction in which the crystal conducts best, the ε₂ of the transitions between bands is already over 1 at 0.3 eV, the lowest energy that is looked at, so no onset is given. A clear window, in which it stays under 1 just above the plasmon, is looked for only where the plasmon lies under 5 eV.", "At 633 nm, depending on the polarisation, the reflectance runs from 75 to 80%, a contrast of 5 points.", "The absorption of a small sphere of it in water has no strong, clear peak between 0.5 and 5 eV, but rises to 162 μm² per μm³ by 5 eV. The sphere's plasmon needs ε₁ near −3.5 and a small ε₂."]}, "run_times": {"this_property": ["r²SCAN single point with independent-particle optics (10 atoms, 392 k-points, 196-point k-mesh for the optics, 116 bands, k·p interpolation between the k-points): 45 s on 16 vCPUs (AMD EPYC)."]}}